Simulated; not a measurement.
{"formula": "Ca2Ge", "space_group": "Pnma", "property": "relaxed structure and ground state", "method": {"name": "rev-vdW-DF2", "program": "VASP 6.6.1", "in_general": "The crystal is relaxed with density functional theory in VASP, a plane-wave PAW code, using rev-vdW-DF2, a nonlocal van der Waals functional, with spin. DFT starts from a learned potential's guess (PET-MAD or PET-OMat) where that lies near the starting structure, and from the starting structure too where the guess goes far. A few collinear magnetic orders are tried wherever a moment survives, and the relaxation keeps the starting symmetry unless such an order lowers it. All this is at 0 K, for perfectly ordered crystals, without zero-point energy, spin–orbit coupling or a Hubbard U. VASP gives the energies, forces and stresses, and our own optimiser moves the atoms and the cell, with the stress corrected for the finite cutoff.", "caveats": ["This is the usual orthorhombic Ca₂Ge. A hexagonal structure has also been reported, whose bonds are implausible."]}, "values": {"volume_Å3_per_atom": 27.2, "density_g_per_cm3": 3.11, "formation_energy_eV_per_atom": -0.683, "band_gap_eV": 0.28, "least_direct_gap_eV": 0.28, "magnetic_order": "none"}, "structure": {"cell": {"a": 7.552, "b": 4.819, "c": 8.971}, "sites": [["Ca", "4c", 0.0192, 0.25, 0.1795], ["Ca", "4c", 0.1553, 0.25, 0.5751], ["Ge", "4c", 0.2523, 0.25, 0.8964]], "relaxed_in": "rev-vdW-DF2", "starting_structure": "a calculated one from the Materials Project", "before_relaxation": {"space_group": "Pnma", "cell": {"a": 7.649, "b": 4.851, "c": 9.014}, "sites": [["Ca", "4c", 0.0182, 0.25, 0.1783], ["Ca", "4c", 0.1544, 0.25, 0.5762], ["Ge", "4c", 0.2535, 0.25, 0.8978]]}}, "notes_on_the_results": {"notes": ["Relaxed Ca₂Ge: space group Pnma, 12 atoms in the primitive cell, 27.20 Å³ per atom, 3.11 g/cm³", "Neighbours: Ca1 has 5 Ge (1 at 3.09, 2 at 3.24 and 2 at 3.55 Å) and 10 Ca at 3.52 to 4.03 Å. Ca2 has 4 Ge (1 at 2.97, 2 at 2.98 and 1 at 3.05 Å) and 8 Ca at 3.52 to 3.70 Å. Ge has 9 Ca at 2.97 to 3.55 Å.", "Formation energy: −0.683 eV per atom, from fcc Ca (space group Fm-3m) and Ge (space group Fd-3m).", "Magnetism: no moments survive from a start with parallel spins.", "Band gap (rev-vdW-DF2): 0.28 eV, direct, at Γ."]}, "run_times": {"this_calculation": ["VASP, rev-vdW-DF2 single point, 2 runs (12 atoms): 78 s (16 k-points, spin-polarised, light settings) and 96 s (60 k-points) on 16 vCPUs (Intel Xeon).", "The learned potential PET-OMat, finite-difference Hessian to precondition DFT's relaxation (12 atoms): 8 s on 4 vCPUs (Intel Xeon).", "VASP, rev-vdW-DF2 relaxation (12 atoms, 45 k-points, 3 steps): 3.2 min on 16 vCPUs (AMD EPYC).", "VASP, rev-vdW-DF2 single point with band energies (12 atoms, 60 k-points, bands at 91 k-points): 4.7 min on 16 vCPUs (AMD EPYC).", "Together these used 2.9 vCPU-hours."]}}